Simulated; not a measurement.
{"formula": "C10H16MoN6", "space_group": "P-1", "property": "relaxed structure and formation energy", "method": {"name": "r²SCAN+rVV10", "program": "dft", "known_error": "On molecular and organic crystals with hydrogen in our tests, none with a Hubbard U, it put 14 formation energies 0.1 eV per atom below their measured enthalpies, and made volumes 5% too small, on average. Its competing phases and elements may have used any of our builds. Put on one zero, their energies agreed within 0.13 meV per atom in nine of ten, but about one magnetic run in fifty ended in another state."}, "notes": ["The hull is built from a list of measured and predicted phases of these elements, in the same method. Most of those were relaxed by a learned potential and then loosely by DFT, which in a few left the potential's cell as it was.", "In our tests the cohesive energies of 22 transition metals missed by 0.4 eV per atom on average, and a compound carries its elements' errors in proportion.", "The formation energy leaves out zero-point energy, which matters with so much hydrogen.", "The cohesive energy is relative to free atoms, and not to free molecules.", "An organic compound can lie far above the hull and still keep, since its bonds change only over high barriers.", "The groups are judged by their atoms' distances, and leave out bonds to metals.", "A label such as C1 counts that element's sites, in the structure's order.", "The formation energy is relative to bcc Mo, graphite, N₂ molecules and H₂ molecules.", "Our list of phases has no other structure of this formula, so none was compared."], "caution": "Some of these results are doubtful; see the notes after them.", "values": {"formation_energy_eV_per_atom": -0.067, "energy_above_hull_meV_per_atom": 215, "cohesive_energy_eV_per_atom": 4.59, "band_gap_eV": 1.5, "gap_is_direct": true, "least_direct_gap_eV": 1.5, "density_g_per_cm3": 1.89, "volume_Å3_per_atom": 8.43, "magnetic_order": "none", "covalent_groups_of_non_metals_per_formula_unit": {"C5H8N3": 2}, "dimensions_of_bonding": 0, "is_polar": false, "nearest_neighbours_Å": {"C–H": 1.09, "C–N": 1.32, "Mo–Mo": 2.11}, "neighbours": {"Mo": "1 Mo at 2.11 Å and 4 N (1 at 2.15, 2 at 2.16 and 1 at 2.17 Å) [MoN₄, all to one side, with angles of 85, 86, 94 and 173°]", "C1, C2, C3, C6, C7, C8, C9 and C10": "2 H at 1.09 to 1.10 Å (107 to 109° apart), 1 N at 1.46 to 1.47 Å and 1 C at 1.55 Å (N–C–C 100 to 104°)", "C4 and C5": "3 N at 1.32 to 1.40 Å", "N1, N2, N4 and N5": "2 C at 1.32 to 1.47 Å (105 to 106° apart) and 1 Mo at 2.15 to 2.17 Å", "N3 and N6": "3 C at 1.39 to 1.46 Å", "H1, H2, H3, H4, H5, H6, H7, H8, H9, H10, H11, H12, H13, H14, H15 and H16": "1 C at 1.09 to 1.10 Å"}, "lowest_mixture_of_other_formulas": [{"formula": "NH3", "space_group": "P2_13", "share_of_atoms": 0.485, "formation_energy_eV_per_atom": -0.365, "structure_is_from": "the Materials Project"}, {"formula": "C", "share_of_atoms": 0.288}, {"formula": "MoN2H2", "space_group": "R3m", "share_of_atoms": 0.151, "formation_energy_eV_per_atom": -0.564, "structure_is_from": "our own calculations"}, {"formula": "CH4", "space_group": "I-43m", "share_of_atoms": 0.076, "formation_energy_eV_per_atom": -0.258, "structure_is_from": "the Materials Project"}], "energy_above_that_mixture_meV_per_atom": 215}, "structure": {"cell": {"a": 7.182, "b": 8.2, "c": 10.488, "alpha": 106.12, "beta": 104.76, "gamma": 99.05}, "sites": [["Mo", "2i", 0.1252, 0.004, 0.465], ["C", "2i", 0.0262, 0.2319, 0.8814], ["C", "2i", 0.0227, 0.5967, 0.7443], ["C", "2i", 0.1147, 0.2779, 0.2721], ["C", "2i", 0.1148, 0.7705, 0.6276], ["C", "2i", 0.2326, 0.2286, 0.7556], ["C", "2i", 0.2408, 0.2626, 0.9776], ["C", "2i", 0.3343, 0.6072, 0.6592], ["C", "2i", 0.4001, 0.7425, 0.5916], ["C", "2i", 0.4554, 0.7347, 0.1088], ["C", "2i", 0.4639, 0.7563, 0.2616], ["N", "2i", 0.0415, 0.1817, 0.7396], ["N", "2i", 0.0615, 0.2019, 0.3731], ["N", "2i", 0.1951, 0.6877, 0.7197], ["N", "2i", 0.2224, 0.8078, 0.5498], ["N", "2i", 0.323, 0.1899, 0.6604], ["N", "2i", 0.3571, 0.3122, 0.893], ["H", "2i", 0.0435, 0.5342, 0.3347], ["H", "2i", 0.0261, 0.6475, 0.0946], ["H", "2i", 0.0602, 0.5838, 0.848], ["H", "2i", 0.0789, 0.8697, 0.1059], ["H", "2i", 0.0867, 0.1748, 0.1716], ["H", "2i", 0.2712, 0.3469, 0.3095], ["H", "2i", 0.2677, 0.1409, 0.9959], ["H", "2i", 0.2751, 0.3648, 0.0784], ["H", "2i", 0.2593, 0.4776, 0.5801], ["H", "2i", 0.3287, 0.634, 0.031], ["H", "2i", 0.3865, 0.8533, 0.3028], ["H", "2i", 0.3928, 0.632, 0.2695], ["H", "2i", 0.4499, 0.6852, 0.5029], ["H", "2i", 0.4558, 0.5936, 0.7392], ["H", "2i", 0.4552, 0.8599, 0.0887], ["H", "2i", 0.4759, 0.1501, 0.3311]], "relaxed_in": "r²SCAN+rVV10", "before_relaxation": {"source": "a measured one from the Crystallography Open Database", "space_group": "P-1", "cell": {"a": 7.324, "b": 8.334, "c": 10.641, "alpha": 105.96, "beta": 105.31, "gamma": 98.39}, "sites": [["Mo", "2i", 0.1249, 0.0059, 0.4664], ["C", "2i", 0.0198, 0.2249, 0.8759], ["C", "2i", 0.0324, 0.6011, 0.7412], ["C", "2i", 0.1084, 0.2802, 0.2775], ["C", "2i", 0.1152, 0.7711, 0.6245], ["C", "2i", 0.223, 0.2231, 0.7539], ["C", "2i", 0.2297, 0.2541, 0.9717], ["C", "2i", 0.3397, 0.6168, 0.6607], ["C", "2i", 0.3989, 0.746, 0.5902], ["C", "2i", 0.4701, 0.7374, 0.1105], ["C", "2i", 0.4769, 0.7565, 0.2598], ["N", "2i", 0.0355, 0.1772, 0.7358], ["N", "2i", 0.0574, 0.2018, 0.3767], ["N", "2i", 0.1983, 0.6903, 0.716], ["N", "2i", 0.2215, 0.8116, 0.5492], ["N", "2i", 0.3133, 0.1887, 0.6607], ["N", "2i", 0.3433, 0.3072, 0.8896], ["H", "2i", 0.0227, 0.5147, 0.326], ["H", "2i", 0.028, 0.6702, 0.1033], ["H", "2i", 0.0674, 0.594, 0.8347], ["H", "2i", 0.0686, 0.8676, 0.1141], ["H", "2i", 0.0896, 0.1919, 0.1895], ["H", "2i", 0.2442, 0.3462, 0.3145], ["H", "2i", 0.255, 0.1483, 0.9885], ["H", "2i", 0.2561, 0.3443, 0.0601], ["H", "2i", 0.281, 0.5011, 0.5941], ["H", "2i", 0.3597, 0.6457, 0.0436], ["H", "2i", 0.4081, 0.843, 0.2932], ["H", "2i", 0.4179, 0.647, 0.2664], ["H", "2i", 0.434, 0.689, 0.5094], ["H", "2i", 0.4511, 0.613, 0.7341], ["H", "2i", 0.4633, 0.845, 0.091], ["H", "2i", 0.4907, 0.1604, 0.3455]]}}, "measured": ["Measured at 213 K: a = 7.324 Å, b = 8.334 Å, c = 10.641 Å, α = 105.96°, β = 105.31° and γ = 98.39° (Cotton et al., Inorganic Chemistry, 2006; COD 4332487). The relaxed volume is 5.0% smaller. In the measured cell, the relaxed fractional coordinates put every atom but H within 0.11 Å of its measured place, and every H within 0.23 Å. A measured place of H is often rough, above all where it was found with X-rays, which hardly see H and put it too near the atom that it is bonded to."], "notes_on_the_results": {"notes": ["DFT reaches this structure both by itself and after a learned potential has taken the relaxation's first steps. No distortion of lower symmetry was looked for, except any that an order of spins or orbitals brings, so the crystal may be unstable against one.", "The strongest bonds, judged by their lengths, form separate Mo₂C₂₀N₁₂H₃₂ groups, and the shortest contact between those is H–H at 2.17 Å. Between atoms other than H it is N–N at 3.25 Å.", "No moments survive from a start with parallel spins.", "The band gap is direct, at the zone-boundary point k = (−0.5, 0.5, 0.5). Here k is in the reciprocal axes of the conventional cell.", "In our tests on crystals of molecules, so narrow a gap in r²SCAN+rVV10 was typically 25 to 40% narrower than HSE06's."]}, "run_times": {"relaxation_and_ground_state": ["The learned potential PET-MAD, first guess at the structure, which DFT may not use (66 atoms): 47 s on 4 vCPUs (Intel Xeon).", "r²SCAN+rVV10 single point, 2 runs (66 atoms, spin-polarised): 13 s (18 k-points) and 17 s (20 k-points) on 16 vCPUs (AMD EPYC).", "r²SCAN+rVV10 relaxation, 5 runs (66 atoms): from 12 s (20 k-points, 2 steps) to 39 s (18 k-points, 14 steps) on 16 vCPUs (AMD EPYC), summing to 1.8 min.", "r²SCAN+rVV10 single point with band energies, 3 runs (66 atoms, 20 k-points): from 9 s (bands at 24 k-points) to 27 s (bands at 85 k-points) on 16 vCPUs (AMD EPYC), summing to 47 s.", "Together these used 53 vCPU-minutes."]}}